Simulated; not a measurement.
{"fragment": "CCC", "formula": "C3", "face": "θ-CuAl₂(101)", "about": "Part of a network of reactions for the thermal atomic layer deposition of CuAl2 on itself. The slab was cut from the crystal at rev-vdW-DF2's lattice (a = 6.044, c = 4.870 Å), and is 6.3 Å thick, with its lowest 42% of atoms held and Al and Cu outermost. In rev-vdW-DF2 its surface energy is 20% above that of the lowest face that was tried, (001), at chemical potentials midway between those of the film's equilibria with its two neighbouring solids. In rev-vdW-DF2's tests of this slab with Cl, CO and an adatom, a finer k-mesh than the energies' moved an energy of adsorption by up to 0.03 eV (2.5%), a wider cell (where the site was the same) by 0.01 eV (1.1%), and more held layers by 0.11 eV (10.4%), where the percentages are of those energies' mean size. By rev-vdW-DF2's static energies this ending would take up more Al even at the film's Al-poor limit, so a lone fragment here binds to a face that would probably be partly covered. The film is taken to be this form of the crystal, though it may grow in another, or be amorphous.", "method": "Plane-wave PAW DFT. rev-vdW-DF2 made the structures and vibrations, from starts that learned potentials proposed, and r²SCAN+rVV10, optB88-vdW and RPBE are single points on those structures. optB88-vdW is close kin to rev-vdW-DF2, so their agreement shows little, and RPBE has no dispersion, so it binds large fragments too weakly. A star marks what is adsorbed. Each fragment is alone in its cell on a clean face, where a film that grows is crowded and rough. Energies are electronic, with no zero-point energy unless they say so. The slab is Al48Cu24, with its lowest 30 atoms held, in a cell of 1.41 nm² by 20 Å, with a dipole correction. Its k-mesh is 2×2 shifted for structures and 3×3 shifted for energies, which are extrapolated from a Gaussian smearing of 0.2 eV. Each energy had a search for lower electronic states. rev-vdW-DF2's also tested for a magnet, and the other methods have spin only where it found one. Free molecules and solids were relaxed in rev-vdW-DF2 too, in cells and meshes of their own, and each method has one cutoff for them and the slab. Atoms count as bonded within 1.22 times the sum of their covalent radii plus 0.1 Å, and hollows of different stacking aren't told apart. Wavenumbers are with the slab held still, so by the reduced mass the stretch of a bond to one of its atoms is too low, by up to about half where that atom is much the lighter.", "search": "The learned potential PET-MAD relaxed 112 starts, which were made by docking it at random sites. It then tried 64 changes to the lowest. Another learned potential relaxed 144 more starts. DFT relaxed 5 of the proposed structures.", "known_errors": ["Against 9 binding energies of H, O and small molecules on Ru, Rh and Ir, derived from measurements, the mean absolute error was 0.33 eV (29% of the mean size) in rev-vdW-DF2, 0.49 (43%) in r²SCAN+rVV10, 0.33 (29%) in optB88-vdW and 0.29 (25%) in RPBE. In rev-vdW-DF2, all of them were too strong. RPBE's error is mostly that of NH₃ and two alkanes, which it binds too weakly or not at all. In rev-vdW-DF2, 7 differences between them of over 0.2 eV (0.61 on average) were 25% off, and 100% had the right sign. So rev-vdW-DF2 missed our pass mark (0.2 eV and 25%, with differences under 50% off and 85% right in sign). Trends between faces are barely tested. No measured case had a halogen, a precursor or a large ligand, or was on Mo or a compound.", "No measured case had B, Si, P, a bare cluster or a C–C scission, and the error in an energy of formation grows with each atom.", "A random 75 early fragments were searched again, about three times as hard and from another seed. In rev-vdW-DF2 that found a state over 0.1 eV lower (3% of a mean formation energy) in 6 of them, by at most 0.8 eV. The larger ones among them had had about 50 to 65 starts on PET-MAD, where later ones have 112."], "first_starts_that_became_something_else_on_PET-MAD": {"cyclo[CCC]*": 1}, "formation_energy_eV": {"reaction": "3 CH4(g) → CCC* + 6 H2(g)", "rev-vdW-DF2": 5.82, "r²SCAN+rVV10": 6.38, "optB88-vdW": 5.67, "RPBE": 6.69, "range": "1.02 eV, 17% of their mean size (0.71 eV without RPBE)", "signs": "agree"}, "formation_energy_per_atom_eV": {"rev-vdW-DF2": 1.94, "r²SCAN+rVV10": 2.13, "optB88-vdW": 1.89, "RPBE": 2.23}, "in_rev-vdW-DF2": {"bonded": "C to 3 Al; C to 1 Al; C to 1 Al and 1 Cu", "bonds_to_the_slab_Å": {"C1–Al(s)": [2.0, 2.02, 2.12], "C2–Al(s)": [2.47], "C3–Al(s)": [1.96], "C3–Cu(s)": [2.1]}, "own_bonds_Å": {"C1–C2": 1.37, "C2–C3": 1.29}, "bader_charge_e": -2.75, "bader_charges_e": {"C1": -1.61, "C2": -0.51, "C3": -0.64}, "work_function_eV": {"clean": 4.6, "with_it": 4.77}, "d_band_centre_of_the_bonded_atoms_when_clean_eV": -3.3, "largest_move_of_a_slab_atom_Å": 0.89, "wavenumbers_cm-1": "255 276 312 375 468 514 619 1110 1720", "poses_and_their_eV_above_it_on_the_structures_mesh": [["C to 3 Al; C to 1 Al; C to 2 Al and 1 Cu", -0.01], ["C to 3 Al; C to 1 Al; C to 1 Al and 1 Cu", 0.0], ["C to 2 Al and 1 Cu (×2); C to 1 Al", 0.12], ["C to 2 Al and 1 Cu (×2); C to 1 Al", 0.34], ["C to 1 Al and 1 Cu; C to 1 Cu; C to 2 Al and 1 Cu", 0.52]], "structure_Å": "C1 0.00 0.00 0.10; C2 1.12 0.42 0.77; C3 2.23 0.96 1.16; Al(s) 0.93 -0.22 -1.79; Al(s) -1.19 1.53 -0.40; Al(s) -1.03 -1.73 -0.02; Al(s) 2.11 2.55 0.02; Cu(s) 3.20 -0.33 -0.19"}, "notes_on_the_results": {"doubts": ["It moves an atom of the slab by 0.89 Å, so it doesn't simply lie on the face as that was cut."]}, "run_times": ["a search for a fragment's poses with the learned potential PET-MAD (75 atoms): 405 s on 16 vCPUs (AMD EPYC).", "relaxations with a learned potential, and not DFT (75 atoms): 12 s on one shared H100.", "rev-vdW-DF2 relaxation of a slab, 6 runs (72 to 75 atoms): 43 to 98 s each on 16 vCPUs (AMD EPYC, Intel Xeon).", "rev-vdW-DF2 single point on a slab, with a search for lower electronic states, 4 runs (72 to 75 atoms): 13 to 382 s each on 16 vCPUs (AMD EPYC, Intel Xeon).", "r²SCAN+rVV10 single point on a slab, with a search for lower electronic states, 2 runs (72 to 75 atoms): 127 to 148 s each on 16 vCPUs (AMD EPYC, Intel Xeon).", "optB88-vdW single point on a slab, with a search for lower electronic states, 2 runs (72 to 75 atoms): 34 to 84 s each on 16 vCPUs (AMD EPYC, Intel Xeon).", "RPBE single point on a slab, with a search for lower electronic states, 2 runs (72 to 75 atoms): 50 to 87 s each on 16 vCPUs (Intel Xeon).", "rev-vdW-DF2 force constants of an adsorbate by finite differences in the DFT code (75 atoms): 687 s on 16 vCPUs (Intel Xeon)."]}